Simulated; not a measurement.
{"formula": "Zn2Ga4Al", "space_group": "R-3m", "property": "plasma frequency and Fermi velocity", "method": {"name": "r²SCAN", "program": "The DFT code and BoltzTraP2 26.3.1", "known_error": "In our tests on 28 metals, its plasma frequencies missed the measured ones by 13% in the median and were mostly too high, most of all in the magnets Fe and FeSn, at 1.7 and 2.6 times the measured."}, "notes": ["BoltzTraP2 interpolated the bands from 11600 irreducible k-points. The sums over the Fermi surface are at 300 K, without spin–orbit coupling. The plasma frequency is Drude's, unscreened. All electrons are taken to have one mean free path λ, which isn't calculated. Correlations that make electrons heavier are left out."], "structure": {"cell": {"a": 2.837, "c": 51.1}, "sites": [["Zn", "6c", 0, 0, 0.2374], ["Ga", "6c", 0, 0, 0.1416], ["Ga", "6c", 0, 0, 0.288], ["Al", "3a", 0, 0, 0]], "relaxed_in": "r²SCAN", "starting_structure": "a calculated one from the Alexandria database"}, "values": {"plasma_frequency_eV": 10.1, "rms_fermi_velocity_1e5_m_per_s": 13.6, "resistivity_times_mean_free_path_1e-16_ohm_m2": 6.98, "lowest_plasma_frequency_eV": 10.08, "highest_plasma_frequency_eV": 10.16, "resistivity_times_mean_free_path_along_best_axis_1e-16_ohm_m2": 6.89, "resistivity_times_mean_free_path_along_worst_axis_1e-16_ohm_m2": 7.16}, "ground_state": {"method": "r²SCAN", "program": "dft", "energy_above_hull_meV_per_atom": 131, "magnetic_order": "none"}, "notes_on_the_results": {"notes": ["The plasma frequency is 10.08 eV in the ab plane and 10.16 along c, with a root mean square of 10.10. On their own k-mesh, these sums have 0.36 states per eV and atom at the Fermi level.", "The resistivity times λ is 6.89 × 10⁻¹⁶ Ω m² in the ab plane and 7.16 along c, with a harmonic mean of 6.98."]}, "run_times": {"this_property": ["r²SCAN single point with band energies, 2 runs (7 atoms, 392 k-points): 13 s (bands at 70 k-points) and 13 s (bands at 169 k-points) on 4 vCPUs (AMD EPYC).", "r²SCAN single point with band energies, 16 runs (7 atoms, 392 k-points): from 8 s (bands at 320 k-points) to 22 s (bands at 1,933 k-points) on 16 vCPUs (AMD EPYC), summing to 4.0 min.", "BoltzTraP2, band interpolation and Boltzmann transport, 4 runs (7 atoms, 7 bands): from 20 s (70 irreducible k-points) to 29 s (1,250 irreducible k-points) on 4 vCPUs (Intel Xeon), summing to 97 s.", "BoltzTraP2, band interpolation and Boltzmann transport, 2 runs (7 atoms, 7 bands): 75 s (4,070 irreducible k-points) and 17 min (11,600 irreducible k-points) on 32 vCPUs (AMD EPYC).", "Together these used 11 vCPU-hours."]}}